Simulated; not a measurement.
{"formula": "Rb6AsP", "space_group": "P-6m2", "property": "electric field gradients and quadrupole couplings", "method": {"name": "r²SCAN+rVV10", "program": "dft", "known_error": "In our tests on 74 crystals, 83 quadrupole couplings of various elements lay typically 10% from the measured ones, and within 25% four times in five, though small ones can be far off."}, "notes": ["The gradients are for atoms at rest. Vzz is the tensor's principal value of largest size. A coupling is the size of eQVzz/h, for the isotope's tabulated quadrupole moment Q (Stone, IAEA, INDC(NDS)-0833, 2021). A site's number counts its element's sites in the structure's order."], "caution": "The crystal's structure or ground state is in some doubt; see the notes after the results.", "structure": {"cell": {"a": 5.966, "c": 10.526}, "sites": [["Rb", "1a", 0, 0, 0], ["Rb", "1b", 0, 0, 0.5], ["Rb", "2h", "1/3", "2/3", 0.3337], ["Rb", "2i", "2/3", "1/3", 0.1706], ["As", "1c", "1/3", "2/3", 0], ["P", "1f", "2/3", "1/3", 0.5]], "relaxed_in": "r²SCAN+rVV10", "starting_structure": "a guess, made by putting other elements into another crystal's structure, and relaxing or resizing it with learned potentials"}, "values": {"sites": {"Rb1": {"Vzz_1e21_V_per_m2": 10.2, "asymmetry": 0.0, "isotope": "87Rb", "quadrupole_coupling_size_MHz": 33.1, "highest_NQR_line_MHz": 16.5}, "Rb2": {"Vzz_1e21_V_per_m2": 10.1, "asymmetry": 0.0, "isotope": "87Rb", "quadrupole_coupling_size_MHz": 32.4, "highest_NQR_line_MHz": 16.2}, "Rb3": {"Vzz_1e21_V_per_m2": -3.26, "asymmetry": 0.0, "isotope": "87Rb", "quadrupole_coupling_size_MHz": 10.5, "highest_NQR_line_MHz": 5.26}, "Rb4": {"Vzz_1e21_V_per_m2": -3.81, "asymmetry": 0.0, "isotope": "87Rb", "quadrupole_coupling_size_MHz": 12.3, "highest_NQR_line_MHz": 6.16}, "As": {"Vzz_1e21_V_per_m2": 2.41, "asymmetry": 0.0, "Vzz_axis": "along c (towards a neighbouring Rb)", "isotope": "75As", "quadrupole_coupling_size_MHz": 18.2, "highest_NQR_line_MHz": 9.08}, "P": {"Vzz_1e21_V_per_m2": 0.58, "asymmetry": 0.0}}}, "ground_state": {"method": "r²SCAN+rVV10", "program": "dft", "energy_above_hull_meV_per_atom": 2, "magnetic_order": "none"}, "notes_on_the_results": {"notes": ["By Löwdin's projections, As's p orbital along the axis of Vzz holds 1.57 electrons, and the two across it 1.60 each on average. These counts move charge from anions to cations, so they compare only between sites with like neighbours, and to about 0.03 electron. In our tests an imbalance of under 0.2 electron followed the gradient poorly.", "The remaining notes are on the crystal's structure and ground state.", "In r²SCAN+rVV10, a gap as narrow as this crystal's is often half the real one, or less."]}, "run_times": {"this_property": ["r²SCAN+rVV10 single point with electric field gradients (8 atoms, 196 k-points): 28 s on 4 vCPUs (Intel Xeon).", "r²SCAN+rVV10 single point (8 atoms, 196 k-points): 34 s on 4 vCPUs (Intel Xeon).", "Together these used 4.1 vCPU-minutes."]}}